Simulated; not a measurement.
{"formula": "PrLuSe3", "space_group": "Cmcm", "property": "relaxed structure and ground state", "method": {"name": "PBE0", "program": "our DFT code", "in_general": "The crystal is relaxed with density functional theory in our DFT code, a plane-wave PAW code, using PBE0, a hybrid functional with a quarter of exact exchange, with spin. DFT starts from a learned potential's guess (PET-MAD or PET-OMat) where that lies near the starting structure, and from the starting structure too where the guess goes far. A few collinear magnetic orders are tried wherever a moment survives, and the relaxation keeps the starting symmetry unless such an order lowers it. All this is at 0 K, for perfectly ordered crystals, without zero-point energy, spin–orbit coupling, a Hubbard U or long-range dispersion forces. Here r²SCAN relaxes each crystal first and searches its magnetic orders. PBE0 then relaxes it again on a coarser k-mesh, and its energy is corrected to the usual mesh by the change that r²SCAN shows between the two. In HSE06, where we tested it, that leaves an error of about 2 meV per atom in an insulator, and up to 20 in a metal. Where both functionals give a crystal no moments and a gap of over 0.15 eV, and r²SCAN shows that the coarser mesh displaces its structure, that is corrected in the same way.", "caveats": ["Holding 4f in the core can leave false steps in formation energy against La and Lu, which keep it in the valence. We haven't measured them in PBE0. A frozen 4f shell overstates the lanthanides' contraction. In our r²SCAN tests against measured cells, insulators' volumes were typically 2% too large with Pr or Nd and 1 to 2% too small with Dy to Tm, against 0.5% too large with Y, La or Lu.", "Our PAW files hold the 4f electrons of Pr in the core, as those of a trivalent ion, so its 4f moments and levels are left out unless a method treats that shell by name."]}, "notes": ["Pr is calculated as trivalent, with its 4f electrons held in the core, so their moment and levels are left out. Its PAW file is pslibrary's, regenerated by Quantum ESPRESSO 7.5's atomic code with an added f projector that was set by agreement with VASP.", "Holding 4f in the core can leave false steps in formation energy against La and Lu, which keep it in the valence. We haven't measured them in PBE0. A frozen 4f shell overstates the lanthanides' contraction. In our r²SCAN tests against measured cells, insulators' volumes were typically 2% too large with Pr or Nd and 1 to 2% too small with Dy to Tm, against 0.5% too large with Y, La or Lu."], "values": {"volume_Å3_per_atom": 26.39, "density_g_per_cm3": 6.96, "formation_energy_eV_per_atom": -2.135, "band_gap_eV": 1.8, "least_direct_gap_eV": 2.28, "magnetic_order_without_4f_moments": "none"}, "structure": {"cell": {"a": 4.039, "b": 13.128, "c": 9.954}, "sites": [["Pr", "4c", 0, 0.2519, 0.25], ["Lu", "4a", 0, 0, 0], ["Se", "4c", 0, 0.9141, 0.25], ["Se", "8f", 0, 0.3568, 0.5611]], "relaxed_in": "PBE0", "starting_structure": "a measured one from the Crystallography Open Database", "before_relaxation": {"space_group": "Cmcm", "cell": {"a": 4.005, "b": 12.996, "c": 9.865}, "sites": [["Pr", "4c", 0, 0.2518, 0.25], ["Lu", "4a", 0, 0, 0], ["Se", "4c", 0, 0.9135, 0.25], ["Se", "8f", 0, 0.3562, 0.5623]]}}, "measured": ["Measured at 193 K: a = 4.005 Å, b = 12.996 Å and c = 9.865 Å (Jin et al., Inorganic Chemistry, 2007; COD 4338939). The relaxed volume is 2.8% larger. In the measured cell, the relaxed fractional coordinates put every atom within 0.02 Å of its measured place."], "notes_on_the_results": {"notes": ["Relaxed PrLuSe₃: space group Cmcm, 10 atoms in the primitive cell, 26.39 Å³ per atom, 6.96 g/cm³", "Neighbours: Pr has 8 Se (2 at 2.93, 4 at 3.11 and 2 at 3.39 Å). Lu has 6 Se (2 at 2.73 and 4 at 2.83 Å) [LuSe₆ octahedron, angles 86 to 94°]. Se1 has 2 Lu at 2.73 Å and 2 Pr at 2.93 Å. Se2 has 2 Lu at 2.83 Å and 3 Pr (2 at 3.11 and 1 at 3.39 Å).", "Formation energy: −2.135 eV per atom, from double hcp Pr (space group P6_3/mmc), hcp Lu (space group P6_3/mmc, ferromagnetic in the lowest state that our search found in PBE0, unlike the real metal) and trigonal Se (space group P3_121).", "Magnetism: no moments. Pr's 4f moment is left out, since its 4f electrons are held in the core.", "r²SCAN had relaxed the crystal to 26.36 Å³ per atom.", "Band gap (PBE0): 1.80 eV, indirect, from Γ to the zone-boundary point k = (0, 1, 0). The least direct gap is 2.28 eV, at a point near k = (0, 0.67, 0). On this structure r²SCAN's gap is 0.78 eV, and its least direct gap is 1.23 eV. Here k is in the reciprocal axes of the conventional cell."]}, "run_times": {"this_calculation": ["Our DFT code, r²SCAN single point, 5 runs (10 atoms): from 7 s (48 k-points) to 37 s (192 k-points) on 4 vCPUs, summing to 82 s.", "Our DFT code, r²SCAN relaxation (10 atoms, 80 k-points, 5 steps): 13 s on 4 vCPUs (AMD EPYC).", "Our DFT code, PBE0 relaxation (10 atoms, 48 k-points, 4 steps): 6.7 min on 16 vCPUs (AMD EPYC).", "Our DFT code, r²SCAN single point with band energies (10 atoms, 96 k-points, bands at 99 k-points): 11 s on 16 vCPUs (AMD EPYC).", "Our DFT code, r²SCAN single point with band energies (10 atoms, 96 k-points, bands at 15 k-points): 10 s on 4 vCPUs (AMD EPYC).", "Our DFT code, PBE0 single point (10 atoms, 81 k-points): 55 s on 16 vCPUs (AMD EPYC).", "Our DFT code, PBE0 single point with band energies (10 atoms, 81 k-points, bands at 1 k-point): 86 s on 16 vCPUs (AMD EPYC).", "Together these used 2.6 vCPU-hours."]}}